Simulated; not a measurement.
{"title": "Solution and diffusion of H in amorphous Ir₄₅Ta₅₅", "host": "amorphous Ir₄₅Ta₅₅", "guest": "H", "method": "Plane-wave PAW DFT in VASP 6.6.1, as means over periodic cells of 100 to 120 atoms that learned potentials quenched. The learned potential PET-MAD-S 1.6 mapped the guest's sites and hops. r²SCAN chose among them, and relaxed the lowest site and the highest saddle. PBEsol and RPBE are single points on those structures, scaled to their own volumes of the host, and may themselves prefer others. The searches, relaxations and vibrations used 400 eV, the k-point (¼, ¼, ¼), Gaussian smearing of 0.15 eV and, for most elements, cheaper PAW files. The final single points used 500 eV, a shifted 2×2×2 mesh and smearing of 0.1 eV, extrapolated to none, with the files H_GW, Ta_pv, Ir. Atoms were moved without spin. r²SCAN's final run was repeated from starting moments for the glass alone, and for another structure if that or a rough test of its own gained over 0.01 eV. The lower counts, and the other methods have no spin. r²SCAN favours moments, so a few μB in a cell needn't mean that the real glass is magnetic. The potential's own forces on the glass alone were subtracted from it, and we added weak springs against the glass's rearrangements, which it puts too low. Sites and tops were ranked by DFT's single points, less the potential's estimate of their further relaxation, and it also chose the steps of DFT's relaxations. The highest saddle was converged on DFT's forces, has a negative curvature along its mode, and was relaxed to both sides. The energies of the other sites and tops are r²SCAN's single points at structures that the potential relaxed, and so are too high, and can lie over the converged saddle. The chain's neighbours and jumps are all the potential's, and its sample of places is spread evenly over the potential's ranking.", "lab_check": "Its check against measurements missed. With zero-point terms, the main method's activation energies for H's hops in Pd–Si, Pd–Cu–Si and Fe–Ni–B were off by +32, +43 and −3%, or 26% on average, for a mark of 25% that was set beforehand. Four of those six measurements are of local hops, and against the two of long-range diffusion ours are about 50 and 80% too high. Near room temperature D was too low in all four glasses, by about 4 times (Fe–Ni–B), 30 (Pd–Si), several hundred or more (Ni–P) and 10⁵ (Ni–Zr, whose samples had less Zr and a few per cent of H). As effective barriers those are 34% too high on average, for the same mark, and their differences between the glasses were worse than a guess of none. In Pd–Si, r²SCAN's solution energy matched one that we derived from an isotherm, which is unsure by about 30%, while PBEsol's was 140% deeper and RPBE's about zero. The measured Fe–Ni glasses mostly had P or Mo too. A sample's H may fill its deepest sites, and against heavily loaded Ni–Zr and Ti–Ni our activation energies are about 70% higher.", "known_errors": "Six cells with H, O or F were repeated in r²SCAN in four ways: on a 3×3×3 mesh, at 600 eV with more exact PAW files, relaxed on the final settings, and in a second program (our DFT code). The activation energy of diffusion moved by at most 0.08 eV or 6%, and the solution energy by at most 0.03 eV or 14% for H, and 0.11 eV or 3% for O and F. The search can err by more. A harder map, from another seed, changed neither energy in three cells with H. In six with O or F it left the solution energy alone, and changed the activation energy by −7 to +3%, or once by −13% through a fall of the glass's own. In three with Cl it moved the solution energy by −0.9 to +0.2 eV (up to 70%), and the activation energy by −8 to +39%. Relaxing four more sites in DFT gave a lower total energy in 2 of 12 cells with O or F, by 8 and 24% of the activation energy, perhaps through falls of the glass's own. No other guest had these tests. They came before a further search, with the guest in each host atom's place, which a cell names if it had it. Between the cells of one glass, the activation energy of diffusion has a standard deviation of about 15%. The solution energy's is 0.06 eV for H in alloys and 0.2 eV in nitrides and carbides (of a typical 0.4 eV), 0.2 to 0.3 eV for N, O and F (about 10%), 0.3 to 0.4 eV for B, C and Cl (35 to 50%), and 0.2, 0.45 and 0.7 eV for He, S and Ar (about 20%). Br's is 0.7 eV, as large as its typical value. A smaller difference between two hosts may be chance.", "the_host": {"cells": "3 periodic cells with no surface, chosen from four or five for a low energy and no strong Bragg peak, though so small a cell can be partly ordered or demixed. Learned potentials quenched them from the melt (NEP89, under 1 GPa, at about 40 and 100 K/ps; PET-MAD-S 1.6 at about 70 K/ps). The learned PET-MAD-S 1.6 annealed each briefly and kept whichever of 630 or more local disturbances, swaps of unlike atoms among them, lowered it, and r²SCAN relaxed it to about zero stress, in our DFT code, which also gave its density and modulus. Such a glass can still settle further, and a deposited film can be more porous, less pure or crystalline.", "atoms_in_a_cell": {"Ir": 45, "Ta": 55}, "density_g_cm3": 18.39, "rough_bulk_modulus_GPa": 260.0}, "definitions": "The guest is one added, neutral atom in a cell of fixed size. No atom is taken out, so a slow reaction with the film could end lower. Its solution energy is that of the lowest site found, over the glass and one atom's share of H₂ gas, in the same method. The activation energy of permeation is that of the highest saddle on the lowest chain of hops found that repeats without end, in whichever direction is easiest, from the same zero, and can be negative. That of diffusion is the difference of the two. Both are for a dilute guest that has found the lowest site, with no pores, surfaces or other guests, and none of the three includes vibrations. A chain restores the glass once in each period, so any easier way that leaves it changed, as by trading places with its atoms, is missed. Sites at which the potential shows that the glass has had a fall of its own aren't used. Where DFT still finds that the glass's moves at the site or the saddle lower it without the guest, that energy counts from the lower glass. The guest's own damage can hide such a fall, and none is taken out of the total energies of the chain and the other places. Vibrations are the guest's own, harmonic, with the host held, and at the saddle the two highest count. All three can be real there, since the unstable mode also moves the host. A zero-point term is to be added to its energy. D can be off by several orders of magnitude, and by most when cold. It's the chain's mean squared jump times the quantum harmonic rate from the lowest site over the highest saddle, with no tunnelling, no other sites filled and no other saddles. Its mean over the cells is geometric. A partial volume comes from the rise in pressure and the host's rough bulk modulus, and so does the estimated change at a relaxed volume, which isn't included in any value. Neighbours are at most 15% farther than the nearest atom, or 28% once each distance is divided by the sum of the two covalent radii. atoms_near gives the x, y and z from the guest, in Å, of the atoms within 3.4 Å. Charges are Bader's.", "means_over_the_cells": {"solution_energy_eV": {"r²SCAN": -0.44, "PBEsol": -0.56, "RPBE": -0.26}, "activation_energy_of_permeation_eV": {"r²SCAN": 0.53, "PBEsol": 0.38, "RPBE": 0.63}, "activation_energy_of_diffusion_eV": {"r²SCAN": 0.96, "PBEsol": 0.94, "RPBE": 0.89}, "zero-point_terms_eV": {"r²SCAN": {"solution_energy": 0.08, "activation_energy_of_permeation": 0.08, "activation_energy_of_diffusion": 0.0}}, "log10_of_D_in_m²_per_s": {"25 °C": {"r²SCAN": -23.1, "PBEsol": -22.8, "RPBE": -21.8, "spread": 1.3}, "100 °C": {"r²SCAN": -19.8, "PBEsol": -19.5, "RPBE": -18.7, "spread": 1.1}, "400 °C": {"r²SCAN": -13.8, "PBEsol": -13.7, "RPBE": -13.2, "spread": 0.6}}, "log10_of_the_ideal_gas's_pressure_in_bar_that_half_fills_the_lowest_site": {"25 °C": {"r²SCAN": -6.7, "PBEsol": -11.0, "RPBE": -0.7, "spread": 10.4}, "100 °C": {"r²SCAN": -4.0, "PBEsol": -7.4, "RPBE": 0.9, "spread": 8.3}, "400 °C": {"r²SCAN": 1.0, "PBEsol": -1.0, "RPBE": 3.6, "spread": 4.6}}}, "methods_agree_on_the_sign_of": {"solution_energy": true, "activation_energy_of_permeation": true}, "methods'_spread_as_a_%_of_the_activation_energy_of_diffusion": 8, "by_cell": {"cell 1": {"search": "On the potential, 409 starts, 100 shakes of the lower sites and 388 rough paths gave sites at 240 places over 1 Å apart, and 38 saddles. No saddles were found to join 1 of the paths that were refined, which count by their highest points.", "solution_energy_eV": {"r²SCAN": -0.57, "PBEsol": -0.67, "RPBE": -0.38}, "activation_energy_of_permeation_eV": {"r²SCAN": 0.52, "PBEsol": 0.38, "RPBE": 0.62}, "activation_energy_of_diffusion_eV": {"r²SCAN": 1.09, "PBEsol": 1.04, "RPBE": 0.99}, "r²SCAN": {"lowest_site": {"neighbours_Å": "Ta 1.95, Ta 1.95, Ta 1.98", "charge_e": -0.58, "cell's_moment_μB": {"with_the_guest": 0.0, "glass_alone": 0.0}, "wavenumbers_per_cm": "995, 1182, 1357", "partial_volume_Å³": 1.8, "estimated_change_at_a_relaxed_volume_eV": -0.01, "host's_largest_move_Å": "Ta 0.10", "without_the_guest": "the glass relaxes back", "atoms_near": "Ta 0.52 0.71 1.74; Ta 0.25 -1.93 0.11; Ta -1.97 0.22 0.12; Ta 1.31 0.99 -2.17; Ir 0.37 -1.38 -2.58; Ir -1.30 -1.31 2.33; Ir -1.20 2.59 0.96; Ir 1.29 2.83 -0.07; Ir -2.04 -1.74 -1.61; Ta 2.99 1.03 0.13"}, "highest_saddle": {"neighbours_Å": "Ir 1.68, Ta 1.88, Ta 1.91", "charge_e": -0.47, "cell's_moment_μB": {"with_the_guest": 0.0, "glass_alone": 0.0}, "wavenumbers_per_cm": "621i, 1550, 1799", "partial_volume_Å³": 4.0, "estimated_change_at_a_relaxed_volume_eV": -0.04, "host's_largest_move_Å": "Ir 0.28", "without_the_guest": "the glass relaxes back", "atoms_near": "Ir -0.15 -1.60 0.48; Ta 1.32 1.11 0.76; Ta -0.61 0.73 -1.65; Ta -1.68 0.82 1.84; Ta 2.12 -1.03 -1.28; Ir -2.89 0.36 -0.53; Ir -1.33 2.66 -0.15; Ta 0.41 -0.57 3.11; Ir 2.43 -1.48 1.59"}, "total_energies_over_the_lowest_site's_on_the_searches'_settings_eV": {"an_even_sample_of_the_places": [["3 Ta", 0.49], ["3 Ta", 0.8], ["1 Ir, 3 Ta", 0.75], ["1 Ir, 3 Ta", 0.89], ["1 Ir, 3 Ta", 0.92], ["2 Ir, 2 Ta", 1.01], ["1 Ir, 3 Ta", 1.06], ["1 Ir, 3 Ta", 1.28], ["2 Ir, 2 Ta", 1.42], ["2 Ir, 2 Ta", 1.53]], "one_period_of_the_chain": [{"from": "1 Ir, 3 Ta", "site_eV": 0.96, "jump_Å": 1.3, "through": "1 Ir, 2 Ta", "converged_saddle_eV": 1.08}, {"from": "1 Ir, 3 Ta", "site_eV": 0.85, "jump_Å": 1.5, "through": "3 Ta", "top_eV": 1.0}, {"from": "4 Ta", "site_eV": 0.5, "jump_Å": 1.6, "through": "3 Ta", "top_eV": 0.89}, {"from": "4 Ta", "site_eV": 0.61, "jump_Å": 1.2, "through": "3 Ta", "top_eV": 0.89}, {"from": "4 Ta", "site_eV": 0.66, "jump_Å": 0.9, "through": "5 Ta", "top_eV": 0.67}, {"from": "4 Ta", "site_eV": 0.53, "jump_Å": 1.7, "through": "3 Ta", "top_eV": 1.03}, {"from": "1 Ir, 3 Ta", "site_eV": 0.79, "jump_Å": 1.2, "through": "1 Ir, 2 Ta", "top_eV": 0.94}, {"from": "1 Ir, 3 Ta", "site_eV": 0.86, "jump_Å": 0.7, "saddle": "none on the potential"}, {"from": "1 Ir, 3 Ta", "site_eV": 0.72, "jump_Å": 1.3, "through": "2 Ir, 3 Ta", "top_eV": 0.87}, {"from": "2 Ir, 2 Ta", "site_eV": 0.82, "jump_Å": 0.9, "through": "2 Ir, 3 Ta", "top_eV": 0.81}, {"from": "3 Ta", "site_eV": 0.79, "jump_Å": 1.4, "through": "3 Ta", "top_eV": 0.92}, {"from": "4 Ta", "site_eV": 0.42, "jump_Å": 1.3, "through": "3 Ta", "top_eV": 0.6}, {"from": "4 Ta", "site_eV": 0.36, "jump_Å": 1.6, "through": "3 Ta", "top_eV": 0.58}, {"from": "4 Ta", "site_eV": 0.38, "jump_Å": 2.3, "through": "1 Ir, 2 Ta", "top_eV": 1.06}, {"from": "1 Ir, 3 Ta", "site_eV": 0.76, "jump_Å": 0.9, "through": "1 Ir, 3 Ta", "top_eV": 0.94}]}}}, "cell 2": {"search": "On the potential, 408 starts, 100 shakes of the lower sites and 1,006 rough paths gave sites at 234 places over 1 Å apart, and 96 saddles. No saddles were found to join 15 of the paths that were refined, which count by their highest points.", "solution_energy_eV": {"r²SCAN": -0.37, "PBEsol": -0.5, "RPBE": -0.19}, "activation_energy_of_permeation_eV": {"r²SCAN": 0.52, "PBEsol": 0.41, "RPBE": 0.65}, "activation_energy_of_diffusion_eV": {"r²SCAN": 0.89, "PBEsol": 0.91, "RPBE": 0.84}, "r²SCAN": {"lowest_site": {"neighbours_Å": "Ta 1.90, Ta 1.94, Ta 1.97, Ta 2.29", "charge_e": -0.6, "cell's_moment_μB": {"with_the_guest": 0.0, "glass_alone": 0.0}, "wavenumbers_per_cm": "806, 1281, 1495", "partial_volume_Å³": 2.0, "estimated_change_at_a_relaxed_volume_eV": -0.01, "host's_largest_move_Å": "Ta 0.09", "without_the_guest": "the glass relaxes back", "atoms_near": "Ta -0.90 1.67 0.02; Ta 1.63 0.05 1.04; Ta 0.64 -0.51 -1.79; Ta -0.95 -1.42 1.52; Ir 1.14 -2.37 0.17; Ir -2.72 -0.59 -0.06; Ir 0.00 0.83 2.85; Ir 2.43 1.45 -1.15; Ta -1.83 0.58 -2.43; Ta -1.39 -2.82 -1.06; Ir 1.29 2.81 1.26"}, "highest_saddle": {"neighbours_Å": "Ir 1.70, Ta 1.86, Ta 1.86", "charge_e": -0.46, "cell's_moment_μB": {"with_the_guest": 0.0, "glass_alone": 0.0}, "wavenumbers_per_cm": "640i, 1681, 1745", "partial_volume_Å³": 3.4, "estimated_change_at_a_relaxed_volume_eV": -0.03, "host's_largest_move_Å": "Ir 0.21", "without_the_guest": "the glass relaxes back", "atoms_near": "Ir 0.14 0.12 1.69; Ta -1.55 0.23 -0.99; Ta 1.57 -0.35 -0.94; Ta 0.11 -2.74 0.18; Ir -2.10 -1.54 0.86; Ta 0.69 2.66 -0.76; Ir 0.04 1.07 -2.75; Ir 2.51 1.41 0.80; Ta -2.53 1.15 1.55; Ir 0.28 -1.94 -2.63"}, "total_energies_over_the_lowest_site's_on_the_searches'_settings_eV": {"an_even_sample_of_the_places": [["4 Ta", 0.38], ["4 Ta", 0.7], ["1 Ir, 2 Ta", 0.58], ["3 Ta", 0.92], ["1 Ir, 3 Ta", 0.71], ["1 Ir, 3 Ta", 0.76], ["2 Ir, 2 Ta", 0.93], ["1 Ir, 3 Ta", 1.04], ["2 Ir, 2 Ta", 1.23], ["2 Ir, 2 Ta", 1.33]], "one_period_of_the_chain": [{"from": "1 Ir, 3 Ta", "site_eV": 0.65, "jump_Å": 1.6, "through": "1 Ir, 2 Ta", "converged_saddle_eV": 0.83}, {"from": "1 Ir, 3 Ta", "site_eV": 0.74, "jump_Å": 0.1, "through": "1 Ir, 3 Ta", "top_eV": 0.62}, {"from": "1 Ir, 3 Ta", "site_eV": 0.6, "jump_Å": 1.2, "through": "1 Ir, 3 Ta", "top_eV": 0.67}, {"from": "2 Ir, 4 Ta", "site_eV": 0.51, "jump_Å": 1.5, "through": "2 Ir, 4 Ta", "top_eV": 0.58}, {"from": "1 Ir, 2 Ta", "site_eV": 0.54, "jump_Å": 2.2, "through": "1 Ir, 2 Ta", "rough_path's_top_eV": 0.7}, {"from": "3 Ir, 2 Ta", "site_eV": 0.68, "jump_Å": 0.1, "saddle": "none on the potential"}, {"from": "3 Ir, 2 Ta", "site_eV": 0.86, "jump_Å": 1.6, "through": "2 Ir, 2 Ta", "top_eV": 0.97}, {"from": "2 Ir, 3 Ta", "site_eV": 0.81, "jump_Å": 2.1, "through": "2 Ir, 4 Ta", "top_eV": 0.8}, {"from": "4 Ta", "site_eV": 0.21, "jump_Å": 1.3, "through": "2 Ta", "top_eV": 0.56}, {"from": "3 Ta", "site_eV": 0.47, "jump_Å": 0.0, "through": "3 Ta", "top_eV": 0.32}, {"from": "3 Ta", "site_eV": 0.31, "jump_Å": 2.6, "through": "3 Ta", "rough_path's_top_eV": 0.31}, {"from": "4 Ta", "site_eV": 0.38, "jump_Å": 2.2, "through": "3 Ta", "rough_path's_top_eV": 0.69}, {"from": "4 Ta", "site_eV": 0.44, "jump_Å": 0.0, "through": "4 Ta", "top_eV": 0.47}, {"from": "4 Ta", "site_eV": 0.57, "jump_Å": 1.9, "through": "3 Ta", "rough_path's_top_eV": 0.83}, {"from": "1 Ir, 3 Ta", "site_eV": 0.77, "jump_Å": 0.7, "saddle": "none on the potential"}, {"from": "1 Ir, 3 Ta", "site_eV": 0.74, "jump_Å": 1.2, "through": "1 Ir, 2 Ta", "top_eV": 0.84}, {"from": "1 Ir, 2 Ta", "site_eV": 0.81, "jump_Å": 2.5, "through": "3 Ir, 3 Ta", "top_eV": 0.88}, {"from": "1 Ir, 2 Ta", "site_eV": 0.67, "jump_Å": 1.5, "saddle": "none on the potential"}]}}}, "cell 3": {"search": "On the potential, 418 starts, 100 shakes of the lower sites and 422 rough paths gave sites at 235 places over 1 Å apart, and 40 saddles. No saddles were found to join 2 of the paths that were refined, which count by their highest points.", "solution_energy_eV": {"r²SCAN": -0.37, "PBEsol": -0.53, "RPBE": -0.2}, "activation_energy_of_permeation_eV": {"r²SCAN": 0.54, "PBEsol": 0.35, "RPBE": 0.62}, "activation_energy_of_diffusion_eV": {"r²SCAN": 0.91, "PBEsol": 0.88, "RPBE": 0.82}, "r²SCAN": {"lowest_site": {"neighbours_Å": "Ta 1.90, Ta 1.96, Ta 2.09, Ta 2.11", "charge_e": -0.61, "cell's_moment_μB": {"with_the_guest": 0.0, "glass_alone": 0.0}, "wavenumbers_per_cm": "894, 1109, 1389", "partial_volume_Å³": 1.4, "estimated_change_at_a_relaxed_volume_eV": -0.01, "host's_largest_move_Å": "Ir 0.12", "without_the_guest": "the glass relaxes back", "atoms_near": "Ta 1.00 0.98 -1.29; Ta 0.83 -1.76 -0.21; Ta -1.79 0.28 -1.04; Ta 0.45 0.33 2.03; Ir -1.81 -1.68 0.68; Ir -2.12 1.06 1.66; Ta -0.12 2.93 0.62; Ir 3.08 -0.46 0.05; Ta -0.55 -1.80 -2.81; Ta 2.64 1.92 0.90"}, "highest_saddle": {"neighbours_Å": "Ta 1.80, Ta 1.80, Ta 1.83", "charge_e": -0.57, "cell's_moment_μB": {"with_the_guest": 0.0, "glass_alone": 0.0}, "wavenumbers_per_cm": "443i, 1712, 1857", "partial_volume_Å³": 2.0, "estimated_change_at_a_relaxed_volume_eV": -0.02, "host's_largest_move_Å": "Ta 0.28", "without_the_guest": "the glass relaxes back", "atoms_near": "Ta 1.05 0.69 1.30; Ta -1.11 -1.14 0.86; Ta 0.03 0.01 -1.83; Ir 2.14 -1.08 -0.53; Ir -1.55 1.54 1.57; Ta -0.66 2.63 -0.68; Ir -2.68 0.25 -0.94; Ta 2.24 2.05 -0.93; Ir 1.93 -1.91 2.02"}, "total_energies_over_the_lowest_site's_on_the_searches'_settings_eV": {"an_even_sample_of_the_places": [["4 Ta", 0.31], ["1 Ir, 5 Ta", 0.41], ["1 Ir, 3 Ta", 0.57], ["1 Ir, 3 Ta", 0.66], ["1 Ir, 3 Ta", 0.88], ["2 Ir, 2 Ta", 0.88], ["2 Ir, 2 Ta", 0.97], ["2 Ir, 3 Ta", 1.02], ["2 Ir, 2 Ta", 0.99], ["2 Ir, 2 Ta", 1.25]], "one_period_of_the_chain": [{"from": "4 Ta", "site_eV": 0.66, "jump_Å": 1.6, "through": "3 Ta", "converged_saddle_eV": 0.87}, {"from": "1 Ir, 3 Ta", "site_eV": 0.73, "jump_Å": 1.4, "saddle": "none on the potential"}, {"from": "3 Ta", "site_eV": 0.28, "jump_Å": 1.3, "through": "1 Ir, 3 Ta", "top_eV": 0.64}, {"from": "1 Ir, 2 Ta", "site_eV": 0.69, "jump_Å": 0.8, "through": "2 Ir, 2 Ta", "top_eV": 0.67}, {"from": "2 Ir, 3 Ta", "site_eV": 0.63, "jump_Å": 0.7, "through": "2 Ir, 3 Ta", "top_eV": 0.61}, {"from": "1 Ir, 3 Ta", "site_eV": 0.55, "jump_Å": 1.1, "through": "3 Ta", "top_eV": 0.61}, {"from": "1 Ir, 3 Ta", "site_eV": 0.41, "jump_Å": 1.8, "through": "1 Ir, 3 Ta", "top_eV": 0.73}, {"from": "1 Ir, 3 Ta", "site_eV": 0.78, "jump_Å": 1.1, "through": "1 Ir, 3 Ta", "top_eV": 0.88}, {"from": "1 Ir, 3 Ta", "site_eV": 0.69, "jump_Å": 0.8, "through": "1 Ir, 4 Ta", "top_eV": 0.67}, {"from": "1 Ir, 3 Ta", "site_eV": 0.59, "jump_Å": 1.3, "through": "3 Ta", "top_eV": 0.67}, {"from": "4 Ta", "site_eV": 0.24, "jump_Å": 1.2, "through": "3 Ta", "top_eV": 0.39}, {"from": "4 Ta", "site_eV": 0.25, "jump_Å": 1.5, "through": "3 Ta", "top_eV": 0.63}, {"from": "1 Ir, 3 Ta", "site_eV": 0.46, "jump_Å": 1.5, "through": "1 Ir, 2 Ta", "top_eV": 0.53}, {"from": "4 Ta", "site_eV": 0.12, "jump_Å": 1.5, "through": "1 Ir, 4 Ta", "top_eV": 0.51}, {"from": "1 Ir, 3 Ta", "site_eV": 0.5, "jump_Å": 1.8, "through": "1 Ir, 3 Ta", "top_eV": 0.67}, {"from": "2 Ir, 4 Ta", "site_eV": 0.61, "jump_Å": 2.1, "through": "1 Ir, 3 Ta", "top_eV": 0.81}, {"from": "2 Ir, 4 Ta", "site_eV": 0.61, "jump_Å": 1.9, "through": "1 Ir, 2 Ta", "top_eV": 0.62}, {"from": "1 Ir, 2 Ta", "site_eV": 0.38, "jump_Å": 1.2, "through": "1 Ir, 3 Ta", "top_eV": 0.44}, {"from": "4 Ta", "site_eV": 0.19, "jump_Å": 1.4, "saddle": "none on the potential"}, {"from": "1 Ir, 3 Ta", "site_eV": 0.61, "jump_Å": 1.0, "through": "1 Ir, 3 Ta", "top_eV": 0.74}, {"from": "1 Ir, 3 Ta", "site_eV": 0.66, "jump_Å": 1.3, "saddle": "none on the potential"}, {"from": "4 Ta", "site_eV": 0.32, "jump_Å": 1.2, "through": "3 Ta", "top_eV": 0.71}]}}}}, "run_times": ["r²SCAN relaxation of the glass alone, in VASP, 3 runs (100 atoms): 450 to 619 s each on 16 vCPUs (Intel Xeon).", "a map of the guest's sites and hops on the learned potential PET-MAD-S 1.6, 3 runs (101 atoms): 2,441 to 5,096 s each on 32 vCPUs (AMD EPYC, Intel Xeon).", "r²SCAN single points, relaxations and vibrations at the guest's sites, in VASP, 3 runs (101 atoms): 1,798 to 3,135 s each on 32 vCPUs (AMD EPYC, Intel Xeon).", "final r²SCAN single point without spin, in VASP, 9 runs (100 to 101 atoms): 1,259 to 2,016 s each on 32 vCPUs (AMD EPYC).", "final r²SCAN single point with spin, in VASP, 3 runs (100 atoms): 1,900 to 2,514 s each on 32 vCPUs (AMD EPYC, Intel Xeon).", "r²SCAN single points with and without spin, in VASP, 6 runs (101 atoms): 643 to 1,473 s each on 16 vCPUs (AMD EPYC, Intel Xeon).", "final PBEsol single point without spin, in VASP, 9 runs (100 to 101 atoms): 410 to 627 s each on 32 vCPUs (AMD EPYC, Intel Xeon).", "final RPBE single point without spin, in VASP, 9 runs (100 to 101 atoms): 414 to 644 s each on 32 vCPUs (AMD EPYC, Intel Xeon).", "r²SCAN relaxation of the glass with its guest taken out, in VASP, 6 runs (100 atoms): 384 to 702 s each on 16 vCPUs (AMD EPYC, Intel Xeon).", "r²SCAN single points, saddles and vibrations along the guest's chains of hops, in VASP, 3 runs (101 atoms): 4,441 to 7,574 s each on 32 vCPUs (AMD EPYC, Intel Xeon).", "r²SCAN single points of the guest's gas or crystal, in VASP (2 atoms): 302 s on 16 vCPUs (AMD EPYC).", "PBEsol single points of the guest's gas or crystal, in VASP (2 atoms): 202 s on 16 vCPUs (AMD EPYC).", "RPBE single points of the guest's gas or crystal, in VASP (2 atoms): 217 s on 16 vCPUs (AMD EPYC)."]}